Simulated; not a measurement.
{"formula": "PuZn2P2", "space_group": "P-3m1", "property": "orbital make-up of the electronic states", "method": {"name": "r²SCAN, with Löwdin's projections of the states", "program": "our DFT code", "known_error": "In our tests on 61 crystals, our DFT code and VASP agreed within 0.05 eV on a centre and 1 point on a share nine times in ten, but another choice of orbitals often changes a share by 10 to 60% of itself, and typically moves a centre by 0.1 eV, or by 0.3 for an early metal's d and 0.7 for a metal's p."}, "notes": ["Our DFT code projects the states on free atoms' orbitals, made orthogonal by Löwdin's method, and our own script averages over energy, so counts and shares are approximate.", "A shell's centre is the mean energy of the middle 80% of its filled states, over all its element's atoms, and its marks are the means around their 10% and 90% points. Its count includes its share of the bonds, so a formally empty shell has one too.", "In our tests against measurement (in arXiv:1505.05245 and arXiv:2007.11150), r²SCAN put the d states of Zn and Cd 1.6 to 3.2 eV too high.", "Energies are from the Fermi level, and states are counted down to −12 eV, or −17 for Pu 6d, Zn 3d and P 3p. A shell may have gaps between its marks, so its centre is a mean and needn't be a level. Weight in a distant band can pull a mark far out, and the centre too.", "In reality the 5f states of Pu are much changed by spin–orbit coupling and by correlation, which are left out, so their figures are only a rough guide.", "Densities of states are of both spins, and are converged to about 5%, except beside narrow peaks and in dips. Those at the Fermi level are averaged over about 0.1 eV, so beside a steep edge they take in its tail.", "The rest of the states lies in shells that aren't named, such as most elements' outer s, or in no orbital, as between the atoms. Most metals' empty p shells aren't projected on, so their neighbours' counts and shares take in part of that weight.", "The d shell of Pu is wide enough to take in part of the neighbours' states, so its weight in the filled states and at the Fermi level can be too high.", "The remaining notes are on the crystal's structure and ground state.", "A partly filled 5f shell has several states in r²SCAN, and a calculation can end in one that is up to 0.1 eV per atom above the lowest, with another gap and another ranking of the magnetic orders. In our tests, r²SCAN's volumes for metals with moments on plutonium ran from 6% too small to 10% too large.", "The ground state's moments on plutonium are the spins alone, without the orbital moments that spin–orbit coupling brings. The real moments on plutonium, and their order, may be quite different, and in many such metals they vanish.", "DFT can miss strong correlation in the 5f bands of plutonium, so the real states at the Fermi level may be quite different.", "r²SCAN can give a metal moments that are too large, or that the real one lacks, and can choose the wrong order."], "values": {"filled_shells": {"Pu 6d": {"electrons_per_atom": 2.4, "centre_eV": null, "lower_mark_eV": null, "upper_mark_eV": -0.7}, "Pu 5f": {"electrons_per_atom": 5.6, "centre_eV": -1.01, "lower_mark_eV": -2.2, "upper_mark_eV": -0.4}, "Zn 3d": {"electrons_per_atom": 10.0, "centre_eV": -8.37, "lower_mark_eV": -8.7, "upper_mark_eV": -7.9}, "P 3p": {"electrons_per_atom": 4.2, "centre_eV": -4.07, "lower_mark_eV": -7.2, "upper_mark_eV": -2.3}}, "states_at_the_fermi_level_per_eV_per_atom": 0.19, "mean_states_per_eV_per_atom_in_ranges_from_the_fermi_level": {"−1.5 to 0 eV": 0.72, "−0.3 to 0 eV": 0.19, "0 to 0.3 eV": 0.66, "0 to 1.5 eV": 0.5}, "shares_at_the_fermi_level_percent": {"Pu 5f": 62, "Pu 6d": 19, "P 3p": 8, "Zn 3d": 1, "the rest": 11}, "states_at_the_fermi_level_per_eV_per_atom_of_its_element": {"Pu 6d": 0.18, "Pu 5f": 0.59, "Zn 3d": 0.003, "P 3p": 0.039}}, "structure": {"cell": {"a": 4.026, "c": 6.698}, "sites": [["Pu", "1a", 0, 0, 0], ["Zn", "2d", "1/3", "2/3", 0.3632], ["P", "2d", "1/3", "2/3", 0.7361]], "relaxed_in": "r²SCAN", "starting_structure": "a calculated one, made by putting other elements into a structure from the Materials Project or the Crystallography Open Database and relaxing it with the learned potential PET-OMat"}, "ground_state": {"method": "r²SCAN", "program": "our DFT code", "energy_above_hull_meV_per_atom": 0, "magnetic_order": "ferromagnetic"}, "notes_on_the_results": {"notes": ["Part of Pu 6d lies far down, among the s bands, which pull its lower mark down to −12.0 eV, and can pull its centre too, which comes out at −4.84 eV, so neither is given as a value.", "Within 1.5 eV of the Fermi level the density of states, per eV and atom and averaged over about 0.1 eV, is highest (2.11) at −1.05 eV. It stays above half of that from −1.13 to −0.88 eV. Within 1.5 eV of the Fermi level it is lowest (0.14) at −0.10 eV.", "The remaining notes are on the crystal's structure and ground state.", "Spin–orbit coupling takes the ground state's density of states at the Fermi level from 0.19 to 0.15 per eV per atom."]}, "run_times": {"this_property": ["Our DFT code, r²SCAN single point with density of states (5 atoms, 600 k-points, 3,610-point k-mesh for the density of states, spin-polarised): 31 s on 16 vCPUs (Intel Xeon)."]}}